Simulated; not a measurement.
{"formula": "Mg8Ag2Sn", "space_group": "C2/m", "property": "orbital make-up of the electronic states", "method": {"name": "r²SCAN, with Löwdin's projections of the states", "program": "our DFT code", "known_error": "In our tests on 61 crystals, our DFT code and VASP agreed within 0.05 eV on a centre and 1 point on a share nine times in ten, but another choice of orbitals often changes a share by 10 to 60% of itself, and typically moves a centre by 0.1 eV, or by 0.3 for an early metal's d and 0.7 for a metal's p."}, "notes": ["Our DFT code projects the states on free atoms' orbitals, made orthogonal by Löwdin's method, and our own script averages over energy, so counts and shares are approximate.", "A shell's centre is the mean energy of the middle 80% of its filled states, over all its element's atoms, and its marks are the means around their 10% and 90% points. Its count includes its share of the bonds, so a formally empty shell has one too.", "Energies are from the Fermi level, and states are counted down to −12 eV, or −17 for Sn 5s and Sn 5p. A shell may have gaps between its marks, so its centre is a mean and needn't be a level. Weight in a distant band can pull a mark far out, and the centre too.", "Densities of states are of both spins, and are converged to about 5%, except beside narrow peaks and in dips. Those at the Fermi level are averaged over about 0.1 eV, so beside a steep edge they take in its tail.", "These states are calculated without spin–orbit coupling, which would split Sn 5p."], "caution": "Some of these results are doubtful; see the notes after them.", "values": {"filled_shells": {"Ag 4d": {"electrons_per_atom": 9.9, "centre_eV": -5.61, "lower_mark_eV": -5.9, "upper_mark_eV": -5.2}, "Sn 5s": {"electrons_per_atom": 1.8, "centre_eV": -7.55, "lower_mark_eV": -8.7, "upper_mark_eV": -3.1}, "Sn 5p": {"electrons_per_atom": 4.2, "centre_eV": -2.73, "lower_mark_eV": -5.0, "upper_mark_eV": -0.9}}, "states_at_the_fermi_level_per_eV_per_atom": 0.33, "mean_states_per_eV_per_atom_in_ranges_from_the_fermi_level": {"−1.5 to 0 eV": 0.34, "−0.3 to 0 eV": 0.33, "0 to 0.3 eV": 0.37, "0 to 1.5 eV": 0.35}, "shares_at_the_fermi_level_percent": {"Sn 5p": 10, "Sn 5s": 1, "Ag 4d": 1, "the rest": 88}, "states_at_the_fermi_level_per_eV_per_atom_of_its_element": {"Ag 4d": 0.019, "Sn 5s": 0.049, "Sn 5p": 0.36}}, "structure": {"cell": {"a": 7.906, "b": 12.844, "c": 5.084, "beta": 110.03}, "sites": [["Mg", "4g", 0, 0.2313, 0], ["Mg", "4i", 0.3976, 0, 0.2017], ["Mg", "8j", 0.2054, 0.1212, 0.6041], ["Ag", "4h", 0, 0.3055, 0.5], ["Sn", "2a", 0, 0, 0]], "relaxed_in": "r²SCAN", "starting_structure": "a calculated one from the Alexandria database"}, "ground_state": {"method": "r²SCAN", "program": "our DFT code", "energy_above_hull_meV_per_atom": 108, "magnetic_order": "none"}, "notes_on_the_results": {"notes": ["Within 1.5 eV of the Fermi level the density of states, per eV and atom and averaged over about 0.1 eV, is highest (0.44) at +0.35 eV. Within 1.5 eV of the Fermi level it is lowest (0.28) at −1.40 eV.", "The rest of the states lies in shells that aren't named, such as most elements' outer s, or in no orbital, as between the atoms. At the Fermi level it is so large that the named shells are a poor description. Most metals' empty p shells aren't projected on, so their neighbours' counts and shares take in part of that weight."]}, "run_times": {"this_property": ["Our DFT code, r²SCAN single point with density of states (11 atoms, 288 k-points, 1,400-point k-mesh for the density of states): 30 s on 16 vCPUs (AMD EPYC)."]}}